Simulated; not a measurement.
{"formula": "Zn(N3)2", "space_group": "P2_1/c", "property": "point defect", "of": {"defect": "C on N's site", "site": ["N", "4e", 0.4065, 0.5677, 0.8233]}, "method": {"name": "r²SCAN+rVV10 supercell at one k-point, searched from several starting structures in PBEsol, corrected for its size, and set against HSE06's band edges", "program": "VASP 6.6.1, with our DFT code for the band edges and the permittivity, and pydefect 0.10.1 for the correction", "known_error": "Twenty-four acceptors' levels were 0.26 eV from measured ones on average, and mostly too deep; formation energies were 0.5 eV off for Schottky and Frenkel pairs, nearly all in halides, and a like calculation of neutral oxygen vacancies was 0.8 eV off."}, "notes": ["The remaining notes are on the crystal's structure and ground state.", "r²SCAN makes azides too stable beside N₂. So an azide can seem stable though the real one would release energy by giving off N₂.", "The gap in r²SCAN+rVV10 is typically 20 to 30% too narrow, by our tests."], "caution": "Some of these results are doubtful; see the notes after them.", "structure": {"cell": {"a": 3.433, "b": 16.053, "c": 7.275, "beta": 111.31}, "sites": [["Zn", "4e", 0.0558, 0.0847, 0.1026], ["N", "4e", 0.1604, 0.5378, 0.6741], ["N", "4e", 0.1965, 0.74, 0.6392], ["N", "4e", 0.2962, 0.7016, 0.2324], ["N", "4e", 0.3633, 0.0961, 0.5355], ["N", "4e", 0.3938, 0.6386, 0.3318], ["N", "4e", 0.4065, 0.5677, 0.8233]], "relaxed_in": "r²SCAN+rVV10", "starting_structure": "a calculated one from the Materials Project"}, "values": {"host_band_gap_eV": 4.91, "stable_charges": [0, -1], "transition_levels": [{"charges": "0/-1", "above_valence_band_eV": 1.51, "below_conduction_band_eV": 3.39}], "formation_energy_with_fermi_level_at_valence_band_top_eV": {"+1": 2.02, "0": 1.09, "-1": 2.6}, "formation_energy_with_fermi_level_in_mid_gap_eV": 0.15, "growth_for_these_energies": {"chemical_potentials_from_elements_at_0_K_eV": {"C": -0.55, "N": 0.0}, "in_equilibrium_with": ["the phases into which the crystal would decompose, in its place", "solid Zn₃N₂ from the Materials Project", "solid ZnCN₂ from the Materials Project"]}, "unpaired_electrons": {"0": 1, "-1": 0}, "capture_of_a_carrier": {"charge_before": 0, "captures": "electron", "zero_phonon_line_eV": 3.39, "relaxation_energy_eV": 0.73, "mean_phonon_energy_meV": 63, "huang_rhys_factor": 11.6, "classical_barrier_to_nonradiative_capture_eV": 2.44, "emission_peak_if_radiative_eV": 2.66, "emission_width_at_300_K_eV": 0.55}}, "ground_state": {"method": "r²SCAN+rVV10", "program": "our DFT code", "energy_above_hull_meV_per_atom": 405, "magnetic_order": "none"}, "notes_on_the_results": {"notes": ["Charges from +1 to −1 were calculated, in a supercell of 112 atoms whose images lie 9.1 Å apart. There, at one mean-value k-point, away from Γ, VASP relaxed nine defect structures with PBEsol, and then, with r²SCAN+rVV10, the best at each charge that the defect held. A relaxation stops, often at its first step in the second functional, once it is predicted to gain under 4 meV more in the first or 8 meV in the second, and that gain is counted. One that runs out of steps may have up to 50 meV left. The size correction (after Kumagai and Oba) uses a static permittivity of 3.7 to 7.2 by axis. Of three sites it is on the one that is lowest at a charge of −1, by 1.68 and 2.12 eV in PBEsol. Its other charges were started only there, and on another site its levels may differ. Of the six sites that N has, only three were calculated.", "Aligned by the mean electrostatic potential, HSE06's valence-band top lies 0.51 eV below r²SCAN+rVV10's, and its conduction-band bottom 0.52 eV above r²SCAN+rVV10's, whose gap is 3.88 eV with the supercell's settings. Unless it is said below, a deep level stays put while those edges move, so its depth changes by that edge's shift.", "At a charge of −1, it has 2 N at 1.19 to 1.26 Å, where N had 2 N at 1.14 to 1.21 Å. At a charge of 0, with one unpaired electron and 74% of the atoms' spin on two N, it has 2 N at 1.20 to 1.25 Å, where N had 2 N at 1.14 to 1.21 Å.", "By these energies the crystal can't form from N₂ at 1000 K and 1 bar (−1.03 eV for N), so, of the growths that its competing phases allow, the one that needs the least of that gas is taken, whether or not it is the best. These energies put the crystal 370 meV per atom above its competing phases of other formulas, so it is taken as level with them, which narrows the chemical potentials' range or fixes them.", "At a charge of 0 the defect can capture an electron from the conduction-band bottom, which frees 3.39 eV. The atoms then move, by 3.3 amu^½ Å in mass-weighted distance, and give 0.73 eV to phonons, so the emission peaks at 2.66 eV. Of that relaxation, 0.23 eV is the correction for the cell's size, mostly for the ions' polarisation beyond it. The motion and its forces are only those within the cell. By the forces that set off that motion, the phonons' mean energy is 63 meV, and so the Huang–Rhys factor is 12. That makes the band 0.50 eV wide at half its height in the cold, and 0.55 eV at 300 K. The two states' parabolas cross 2.4 eV up, which is the classical barrier to capture without light. Any error in HSE06's gap passes into these energies. Stiff modes rule the phonons' mean energy, so the Huang–Rhys factor is a lower bound. The electron is taken from its band's edge, though by this method it first traps itself in this crystal, by 1.44 eV, which would lower the zero-phonon line by as much. In our tests in GaN, this method's emission peaks were 0.15 to 0.9 eV too low.", "With the Fermi level less than 2.31 eV below the conduction-band bottom its energy is below zero, so it would form until it had pushed the Fermi level back. No growth is in equilibrium with so unstable a crystal. Its own atoms' chemical potentials are on average 0.37 eV higher than those that are used, and one element's may be several times that, which would shift the formation energies, but not the levels.", "At a charge of +1, where it isn't stable, the last carriers may be the band's own, which only so small a cell holds near the defect. Only the nearest neighbours are listed, so longer bonds may be left out. HSE06 often makes so wide a gap too narrow, by a few tenths of an eV or, in the widest, by over 2 eV, so levels may lie further from one edge or both than is given, and one just inside the true gap may be missed. The edges' error also passes into the formation energies of charged states, and of those with a shallow or localised carrier."]}, "run_times": {"this_property": ["Our DFT code, r²SCAN single point, 2 runs (28 atoms): 15 s (28 k-points) and 26 s (120 k-points) on 4 vCPUs (Intel Xeon).", "Our DFT code, r²SCAN single point with band energies, 2 runs (28 atoms): 10 s (48 k-points, bands at 4 k-points) and 17 s (28 k-points, bands at 75 k-points) on 16 vCPUs.", "Our DFT code, r²SCAN single point with band energies, 2 runs (28 atoms, 28 k-points): 17 s (bands at 36 k-points) and 17 s (bands at 10 k-points) on 4 vCPUs (Intel Xeon 6975P-C).", "Our DFT code, HSE06 single point with band energies (28 atoms, 18 k-points, bands at 5 k-points): 2.5 min on 16 vCPUs (AMD EPYC).", "Our DFT code, r²SCAN DFPT Γ-point phonons, permittivity and Born charges with their ground state (28 atoms, 28 k-points, further k-points of its own for the field's response): 2.4 min on 4 vCPUs (AMD EPYC 9R45).", "pydefect, finite-size charge corrections, 10 runs: 2 to 3 s each on 4 vCPUs, summing to 23 s.", "Its runs, timed or not, include those on the perfect crystal, and any on an element, but not those behind its hull of competing phases."]}}